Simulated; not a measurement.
{"step": "MoCp(NO)* → Mo(Cp)* + NO*", "abbreviations": {"Cp": "cyclopentadienyl, C5H5"}, "face": "Mo(110)", "about": "Part of a network of reactions for the thermal atomic layer deposition of Mo on itself. The slab was cut from the crystal at rev-vdW-DF2's lattice (a = 3.149 Å), and is 6.7 Å thick, with its lowest 50% of atoms held. In rev-vdW-DF2's tests of this slab with Cl, CO and an adatom, a finer k-mesh than the energies' moved an energy of adsorption by up to 0.03 eV (1.5%), a wider cell (where the site was the same) by 0.02 eV (0.8%), and more held layers by 0.02 eV (0.9%), where the percentages are of those energies' mean size. ", "method": "Plane-wave PAW DFT in our DFT code. rev-vdW-DF2 made the structures and vibrations, from starts that learned potentials proposed, and r²SCAN+rVV10, optB88-vdW and RPBE are single points on those structures. optB88-vdW is close kin to rev-vdW-DF2, so their agreement shows little, and RPBE has no dispersion, so it binds large fragments too weakly. A star marks what is adsorbed. Each fragment is alone in its cell on a clean face, where a film that grows is crowded and rough. Energies are electronic, with no zero-point energy unless they say so. The slab is Mo64, with its lowest 32 atoms held, in a cell of 1.12 nm² by 25 Å, with a dipole correction. Its k-mesh is 2×2 shifted for structures and 3×3 for energies, which are extrapolated from a Gaussian smearing of 0.2 eV. Each energy had a search for lower electronic states. rev-vdW-DF2's also tested for a magnet, and the other methods have spin only where it found one. Wavenumbers are with the slab held still, so by the reduced mass the stretch of a bond to one of its atoms is too low, by up to about half where that atom is much the lighter. Reactants and products are each at their lowest found, and apart, from runs that aren't among those timed here. Atoms count as bonded within 1.22 times the sum of their covalent radii plus 0.1 Å, and hollows of different stacking aren't told apart.", "search": "The learned potential PET-MAD began 18 scans and 40 guesses with the bonds half made, and refined the lowest, which it also tried at 24 other places. Another learned potential climbed from 32 copies of the lowest tops. DFT tried 3 of the lowest paths, and a lower one may exist. Moves between sites and conformers are taken to be faster than the step. One calculator jumped between all these structures, which is the likely cause of any warning on its trajectory's energy.", "known_errors": ["Against 15 barriers of small molecules on Ru, Rh, Ir and NiAl, derived from measurements (three are those of functionals that match molecular beams, one of them RPBE), the mean absolute error was 0.41 eV (46% of the mean size) in rev-vdW-DF2, 0.50 (55%) in r²SCAN+rVV10, 0.35 (39%) in optB88-vdW and 0.16 (18%) in RPBE. On average rev-vdW-DF2 put the 7 from the gas 0.56 eV (77%) too low, the 5 splittings on the surface 0.29 eV (31%) too low and the 3 recombinations 0.28 eV (22%) too high. In rev-vdW-DF2, 29 differences between them of over 0.2 eV (0.87 on average) were 58% off, and 86% had the right sign. So rev-vdW-DF2 missed our pass mark (0.2 eV and 25%, with differences under 50% off and 85% right in sign). RPBE met it. Trends between faces are barely tested. No measured case had a halogen, a precursor or a large ligand, or was on Mo or a silicide.", "In all 26 whole reactions that were checked against tabulated enthalpies (of metal halides, carbonyls and RuO₄), all four methods put the way from the gaseous precursor to the film too far uphill, by a mean 1.6 to 1.9 eV a molecule (47% to 57% of the mean size). Their spread doesn't show this error, and how it's shared among the steps is unknown.", "A random 162 steps were searched again on PET-MAD alone, about three times as hard and from another seed. In rev-vdW-DF2 its top was over 0.1 eV lower (about 14% of a typical barrier) in 24, and that much higher in 11. Only 10 of the lower ones were converged saddles that lead to the products, and those were at most 0.5 eV lower.", "As a test of the program alone, VASP made r²SCAN+rVV10 single points on the same structures for 1099 steps of smaller fragments without spin. Its barriers differed from our DFT code's by a mean 0.004 eV (0.6% of their mean size), and by at most 0.03."], "outcome": "On the lowest proposed path DFT couldn't converge this step's saddle, so the barrier is only an estimate, which may be too high or too low. The top is no stationary point: DFT relaxed it with its reacting coordinates held where PET-MAD's path was highest, and with springs on any other bond within the adsorbate that was about to part. Its distances from the slab were held too, as a first relaxation slid away from that point or was otherwise unsound. ", "reaction_energy_eV": {"rev-vdW-DF2": 0.16, "r²SCAN+rVV10": 0.19, "optB88-vdW": 0.25, "RPBE": 0.58, "range": "0.42 eV, 142% of their mean size (0.09 eV without RPBE)", "signs": "agree"}, "in_rev-vdW-DF2": {"apart": {"MoCp(NO)*": "Mo to 4 Mo; C to 1 Mo; N to 3 Mo; O to 2 Mo", "Mo(Cp)*": "Mo to 4 Mo; C to 1 Mo; C to 2 Mo (×4)", "NO*": "N to 3 Mo; O to 2 Mo"}, "at_the_top": {"bonds_to_the_slab_Å": {"Mo1–Mo(s)": [2.52, 2.56, 2.61, 3.27], "N12–Mo(s)": [2.01, 2.14, 2.41], "O13–Mo(s)": [2.05, 2.23]}, "own_bonds_Å": {"Mo1–C2": 2.33, "Mo1–C4": 2.37, "C2–C4": 1.42, "Mo1–C6": 2.4, "C4–C6": 1.43, "Mo1–C8": 2.4, "C6–C8": 1.43, "Mo1–C10": 2.34, "C2–C10": 1.42, "C8–C10": 1.42, "N12–O13": 1.5}, "bader_charge_e": -1.24, "bader_charges_e": {"Mo1": 0.54, "C2": -0.13, "C4": -0.13, "C6": -0.13, "C8": -0.12, "C10": -0.14, "N12": -0.73, "O13": -0.72}, "work_function_eV": {"clean": 4.84, "with_it": 4.39}, "d_band_centre_of_the_bonded_atoms_when_clean_eV": -0.21, "largest_move_of_a_slab_atom_Å": 0.13, "wavenumbers_cm-1": "130i 22i 42 53 113 128 163 240 291 307 325 327 375 518 560 567 576 769 781 790 812 818 860 871 992 998 1044 1047 1106 1244 1339 1349 1408 1414 3128 3131 3143 3147 3156", "structure_Å": "Mo1 0.00 0.00 1.93; C2 -0.73 1.04 3.88; H3 -0.71 2.13 3.91; C4 -1.82 0.24 3.42; H5 -2.79 0.60 3.11; C6 -1.41 -1.13 3.50; H7 -2.02 -1.99 3.25; C8 -0.08 -1.17 4.02; H9 0.51 -2.06 4.18; C10 0.34 0.17 4.24; H11 1.32 0.48 4.59; N12 1.52 2.26 1.35; O13 3.00 2.28 1.62; Mo(s) -0.60 -1.64 0.05; Mo(s) -1.60 0.95 0.10; Mo(s) 2.11 -1.64 0.05; Mo(s) 1.24 0.88 -0.08; Mo(s) 0.30 3.52 0.12; Mo(s) 3.04 3.60 0.05; Mo(s) 3.98 0.96 0.11"}}, "notes_on_the_results": {"doubts": ["Mo(Cp)* has a ring that lies on the slab, and holds its Mo by only one carbon, so it's well on the way to splitting."]}, "run_times": ["a search for a fragment's poses with the learned potential PET-MAD (77 atoms): 592 s on 16 vCPUs (AMD EPYC).", "a search for a step's saddles with the learned potential PET-MAD (77 atoms): 775 s on 16 vCPUs (AMD EPYC).", "rev-vdW-DF2 search for a saddle and its ends in our DFT code, with the learned potential PET-MAD choosing the steps, 3 runs (77 atoms): 844 to 8,467 s each on 16 vCPUs (AMD EPYC).", "rev-vdW-DF2 relaxation of a slab in our DFT code (64 atoms): 29 s on 16 vCPUs (AMD EPYC).", "rev-vdW-DF2 single point on a slab in our DFT code, with a search for lower electronic states, 3 runs (64 to 77 atoms): 20 to 418 s each on 16 vCPUs (AMD EPYC).", "r²SCAN+rVV10 single point on a slab in our DFT code, with a search for lower electronic states, 2 runs (64 to 77 atoms): 166 to 193 s each on 16 vCPUs (AMD EPYC).", "optB88-vdW single point on a slab in our DFT code, with a search for lower electronic states, 2 runs (64 to 77 atoms): 41 to 100 s each on 16 vCPUs (AMD EPYC).", "RPBE single point on a slab in our DFT code, with a search for lower electronic states, 2 runs (64 to 77 atoms): 45 to 70 s each on 16 vCPUs (AMD EPYC).", "searches for saddles and their ends with a learned potential, and not DFT (77 atoms): 30 s on one shared H100.", "rev-vdW-DF2 relaxation of a held top in our DFT code, with the learned potential PET-MAD choosing the steps (77 atoms): 97 s on 16 vCPUs (AMD EPYC).", "rev-vdW-DF2 force constants of an adsorbate by finite differences in our DFT code, 3 runs (77 atoms): 504 to 643 s each on 16 vCPUs (AMD EPYC)."]}